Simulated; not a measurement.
{"formula": "Li2TiV2O6", "space_group": "P-1", "property": "relaxed structure and formation energy", "method": {"name": "r²SCAN+U (U = 1.4 eV on Ti and 1 eV on V)", "program": "dft", "known_error": "On oxides and halides with a U in our tests, it missed measured formation enthalpies by 0.03 eV per atom and volumes by 1% on average. Its competing phases and elements may have used any of our builds. Put on one zero, their energies agreed within 0.13 meV per atom in nine of ten, but about one magnetic run in fifty ended in another state."}, "notes": ["A learned potential took the relaxation's first steps, and DFT finished it. No distortion of lower symmetry was looked for, except any that an order of spins or orbitals brings, so the crystal may be unstable against one.", "The hull is built from a list of measured and predicted phases of these elements, in the same method. Most of those were relaxed by a learned potential and then loosely by DFT, which in a few left the potential's cell as it was.", "The energies of the metals with a U, and of O₂, F₂ and Cl₂, each have a shift that is fitted to measured formation enthalpies.", "A label such as O1 counts that element's sites, in the structure's order.", "The crystal's structure is within 0.1 Å of space group C2/m.", "The formation energy is relative to bcc Li, Ti's fitted energy, V's fitted energy and O₂'s fitted energy.", "The relaxed crystal is itself among the listed phases, one from the Materials Project.", "Its gap is called direct or indirect in the zone of the magnetic cell, which is twice as large as the crystal's primitive cell and folds its bands.", "In our tests on oxides, the gap in r²SCAN with a U missed measured ones by 0.5 eV on average, and was about as often too wide as too narrow.", "r²SCAN+U can choose the wrong magnetic order, or give one to a crystal that really has none.", "With a U, an order of the d orbitals can distort a crystal far more than it really does."], "caution": "Some of these results are doubtful; see the notes after them.", "structure": {"cell": {"a": 2.955, "b": 5.967, "c": 6.512, "alpha": 102.8, "beta": 103.03, "gamma": 90.49}, "sites": [["Li", "2i", 0.3358, 0.1748, 0.6664], ["Ti", "1a", 0, 0, 0], ["V", "2i", 0.3315, 0.6494, 0.6762], ["O", "2i", 0.1642, 0.1024, 0.3161], ["O", "2i", 0.1766, 0.5852, 0.3566], ["O", "2i", 0.4976, 0.7833, 0.999]], "relaxed_in": "r²SCAN+U (U = 1.4 eV on Ti and 1 eV on V)", "before_relaxation": {"source": "a calculated one from the Materials Project", "space_group": "C2/m", "cell": {"a": 13.015, "b": 2.987, "c": 6.068, "beta": 103.66}, "sites": [["Li", "4i", 0.3376, 0, 0.1808], ["Ti", "2a", 0, 0, 0], ["V", "4i", 0.3378, 0, 0.6534], ["O", "4i", 0.1559, 0, 0.0988], ["O", "4i", 0.1786, 0, 0.5835], ["O", "4i", 0.4986, 0, 0.7843]]}}, "values": {"formation_energy_eV_per_atom": -2.67, "energy_above_hull_meV_per_atom": 43, "band_gap_eV": 1.28, "gap_is_direct": false, "least_direct_gap_eV": 1.41, "density_g_per_cm3": 3.96, "volume_Å3_per_atom": 9.9, "magnetic_order": "antiferromagnetic", "kind_of_order_is_decided_in_this_method": true, "net_moment_μB_per_formula_unit": 0.0, "dimensions_of_bonding": 3, "is_polar": false, "nearest_neighbours_Å": {"Ti–O": 1.96, "V–O": 1.98, "Li–O": 2.08}, "neighbours": {"Li": "6 O at 2.08 to 2.25 Å [LiO₆ octahedron, angles 82 to 99°]", "Ti": "6 O (4 at 1.96 and 2 at 1.97 Å) [TiO₆ octahedron, angles 82 to 98°]", "V": "6 O at 1.98 to 2.09 Å [VO₆ octahedron, angles 82 to 102°]", "O1": "1 Ti at 1.96 Å, 2 V at 2.08 and 2.09 Å and 3 Li (1 at 2.16, 1 at 2.23 and 1 at 2.25 Å)", "O2": "3 V (1 at 1.98, 1 at 1.99 and 1 at 2.04 Å) and 2 Li at 2.08 and 2.10 Å", "O3": "2 Ti at 1.96 and 1.97 Å, 1 V at 2.02 Å and 1 Li at 2.08 Å"}, "shortest_distances_of_other_pairs_Å": {"Li–V": 2.82, "V–V": 2.9, "Li–Li": 2.95, "Ti–Ti": 2.95, "Li–Ti": 2.96, "Ti–V": 2.97}, "lowest_mixture_of_other_formulas": [{"formula": "Li2TiO3", "space_group": "C2/c", "share_of_atoms": 0.545, "formation_energy_eV_per_atom": -2.877, "structure_is_from": "the Materials Project"}, {"formula": "V2O3", "space_group": "C2/c", "share_of_atoms": 0.455, "formation_energy_eV_per_atom": -2.517, "structure_is_from": "the Materials Project"}], "energy_above_that_mixture_meV_per_atom": 43}, "notes_on_the_results": {"notes": ["The crystal's relaxation began in space group C2/m with 11 atoms in the primitive cell, and didn't keep that symmetry.", "Through its 6 O, Li shares edges with 4 Li, 2 Ti and 4 V, and corners with 1 Ti and 5 V. Through its 6 O, Ti shares edges with 4 Li, 2 Ti and 4 V, and corners with 2 Li. Through its 6 O, V shares edges with 4 Li, 2 Ti and 4 V, and corners with 5 Li.", "Learned potentials relaxed some other structures of this formula and put them higher, and DFT didn't calculate them, so one may still be lower. The nearest is in space group Cmce, and is estimated to lie about 45 meV per atom higher.", "Occupations of the d shells' natural orbitals, out of 1 for each spin, with U = 1.4 eV on Ti and 1 eV on V: Ti, 0.31, 0.30, 0.18, 0.17, 0.16 in both spins; V, majority 0.98, 0.95, 0.27, 0.24, 0.15 and minority 0.23, 0.21, 0.11, 0.09, 0.08.", "The electrons with a U may settle in several states, and this is the lowest that a search found in this cell. The orbitals with a U have less symmetry than the starting structure, and the atoms were free to follow."]}, "run_times": {"relaxation_and_ground_state": ["r²SCAN+U single point, 14 runs: from 10 s (11 atoms, 96 k-points, spin-polarised) to 83 s (22 atoms, 36 k-points, spin-polarised, light settings) on 4 vCPUs, summing to 6.1 min.", "r²SCAN+U single point, 8 runs (spin-polarised): from 8 s (11 atoms, 405 k-points) to 22 s (22 atoms, 48 k-points, light settings) on 16 vCPUs, summing to 1.9 min.", "r²SCAN+U single point (22 atoms, 180 k-points, spin-polarised): 5 s on one H100 GPU.", "r²SCAN+U search for the lowest filling of the orbitals, 2 runs (spin-polarised, light settings): 29 s (22 atoms, 12 k-points) and 41 s (11 atoms, 25 k-points) on 4 vCPUs.", "r²SCAN+U relaxation, 2 runs (spin-polarised): 34 s (11 atoms, 96 k-points, 8 steps) and 64 s (22 atoms, 48 k-points, 7 steps) on 4 vCPUs (Intel Xeon 6975P-C).", "r²SCAN+U single point with band energies (22 atoms, 180 k-points, bands at 176 k-points, spin-polarised): 51 s on 16 vCPUs (AMD EPYC).", "r²SCAN+U single point with band energies, 2 runs (22 atoms, 180 k-points, spin-polarised): 96 s (bands at 44 k-points) and 2.7 min (bands at 15 k-points) on 4 vCPUs (Intel Xeon).", "Together these used 96 vCPU-minutes and 5 s of an H100."]}}